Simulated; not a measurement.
{"formula": "BiB2O4F", "space_group": "P3_2", "property": "spin–orbit splittings at the band edges", "method": {"name": "r²SCAN with spin–orbit coupling", "program": "dft", "known_error": "In our tests on 11 semiconductors with no atom heavier than tellurium, r²SCAN's split-off energies were typically 5% under the measured ones (in Carrier and Wei, arXiv:cond-mat/0403409), while its gaps are usually too narrow, and its spin splittings have had only one test against measurement (Sakano et al., arXiv:1205.3005)."}, "notes": ["The bands, and so the gap, were made self-consistent with spin–orbit coupling, with no atom moved.", "Coordinates of k are in the reciprocal axes of the conventional cell.", "The remaining notes are on the crystal's structure and ground state.", "With spin–orbit coupling a gap in r²SCAN is usually too narrow, so it needn't be nearer the real one than the gap without."], "values": {"r²SCAN_gap_without_the_coupling_eV": 4.96, "r²SCAN_gap_with_the_coupling_eV": 4.06, "valence_top_at": "near k = (0.33, 0.33, 0.17)", "conduction_bottom_at": "near k = (0.05, 0.41, 0.32)", "valence_spin_splitting_meV": 12, "conduction_spin_splitting_meV": 170, "conduction_spin_splitting_coefficient_α_eV_Å": 0.6}, "measured": ["Measured: band gap 4.43 eV (powder, 295 K, UV-Vis diffuse reflectance)."], "structure": {"cell": {"a": 6.721, "c": 6.47}, "sites": [["Bi", "3a", 0.0392, 0.4332, 0], ["B", "3a", 0.0171, 0.3967, 0.4508], ["B", "3a", 0.0236, 0.9035, 0.0019], ["O", "3a", 0.0372, 0.0944, 0.886], ["O", "3a", 0.1491, 0.5915, 0.3148], ["O", "3a", 0.1531, 0.3528, 0.6006], ["O", "3a", 0.3113, 0.1093, 0.6408], ["F", "3a", 0.5766, 0.1439, 0.9029]], "relaxed_in": "r²SCAN", "starting_structure": "a measured one from the Crystallography Open Database"}, "ground_state": {"method": "r²SCAN", "program": "dft", "energy_above_hull_meV_per_atom": 0, "magnetic_order": "none"}, "notes_on_the_results": {"notes": ["Without the coupling, neither edge is a threefold level that lies clear of the other bands, so no split-off energy is given.", "Spins at the valence edge: the band's two branches lie 12 meV apart, with their spins along [0 0 1]. The edge is a valley away from the k-points at which time reversal makes them meet, so it has no linear coefficient. Of such points the band comes nearest to the edge at L, 41 meV lower, near which its branches part by 2αk, with α of 0.12 eV Å roughly along [2 0 −1], 0.07 roughly along [1 1 1], and next to nothing at right angles to both.", "Spins at the conduction edge: the band's two branches lie 175 meV apart. The edge lies 0.193 Å⁻¹ from L, where time reversal makes them meet, and 59 meV lower than the band there. Near L they part by 2αk, with a linear coefficient α of 0.60 eV Å roughly along [1 1 −3], 0.21 roughly along [3 2 1], and next to nothing at right angles to both. The spins keep mostly to one axis, roughly along [3 3 2]. Their component along it makes up 94% of their squared length, with each direction of k weighted by its splitting squared. By the same measure, Rashba's pattern makes up 38%. The points that are equivalent to it, or nearly, have other axes, and over them all the share is 36%.", "The remaining notes are on the crystal's structure and ground state.", "Without spin–orbit coupling, a wide gap in r²SCAN of an oxide of Bi is typically within about 10% of the measured edge of absorption."]}, "run_times": {"this_property": ["r²SCAN+SOC single point with band energies (24 atoms, 4×4×4 k-mesh, with a search for the band edges over many further k-points): 4.0 min on 16 vCPUs (AMD EPYC)."]}}